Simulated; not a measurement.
{"about": "The threshold displacement energy is the least kinetic energy that one atom of a crystal has to be given for a defect to be left behind. It decides which ions and electrons damage the crystal in plasma etching, ion implantation and electron microscopy, and it depends strongly on the direction of the kick.", "case": "Te, bonded to 3 Sb, in Sb2Te3 (tetradymite structure), kicked in one direction (random direction 6, along [0.68 −1 0.32 0.05], 28° from pointing at a bonded neighbour)", "series": ["Displacing Te, bonded to 3 Sb, in Sb2Te3 (tetradymite structure), as the kick's direction (indexed in hexagonal axes) changes", "Displacing an atom X, bonded to 3 A, in crystals A2X3 of the tetradymite structure, with the kick's direction fixed (random direction 6, along [0.68 −1 0.32 0.05], 28° from pointing at a bonded neighbour), as the crystal changes"], "method": "Born–Oppenheimer molecular dynamics in r²SCAN, in VASP (plane waves to 300 eV, the PAW files Sb, Te, one mean-value k-point, no spin, and Gaussian smearing of 0.1 eV), in a cell of 140 atoms at the lattice constants of r²SCAN+rVV10. One atom of the relaxed crystal is given the kick, and our own velocity Verlet integrator moves the atoms on VASP's forces. Friction on the half of the atoms that lie farthest from the kick stands in for the rest of the crystal. A trajectory ends once every atom is back on a site of its own element, though not necessarily its first one, or once the damage has stopped changing. What is left is then relaxed, and counts as damage if an atom is still out of place and the cell lies over 0.5 eV above the perfect one. The kick is raised in strides of 20%, or more while no atom gets far, and the first stride that leaves damage is halved. Where an atom first went over 1.8 bonds and came back, at under two thirds of the threshold, the kicks 9.5% on either side are tried too. This is the bulk crystal, in which the next layer stops an atom that would leave a monolayer.", "limits": "The nuclei are classical and start at rest, with no thermal or zero-point motion, which would blur the threshold. The electrons stay in their lowest state without spin, so excited states and doping play no part. The cell as a whole is neutral, though a vacancy and an interstitial in it can take opposite charges. Damage counts as lasting if it's still there at the end, however small the barrier to its healing, so much of it may not survive at room temperature. A stronger kick doesn't always leave more damage, and a narrow window of damage can be missed between the kicks that were tried, or below them.", "tests_of_the_method": "The cell's size, the friction and the rules for ending a trajectory were tested without DFT, on 180 thresholds in eight classical models of Si, diamond, SiC, GaN, CdTe, quartz and MgO, against longer runs in cells of about 4,000 atoms with no friction, and with the damage relaxed in both. Of the thresholds for any damage, 60% were the same and 86% within 20%, but 8% differed by over a factor of 1.5, and those for a vacancy and an interstitial did about as well. In the same models a search in steps of 9.5% found a lower window of damage in a tenth of the cases, a median 30% lower. The PAW files' errors at short range are from two free atoms' energy in r²SCAN, in VASP at 400 eV, less that with all electrons, in PySCF. Of 24 relaxed vacancy–interstitial pairs that were drawn at random (in Al2O3, AlN, GaAs, Ge, MgO, Si3N4, SiC, SiGe, SiO2), and run for 0.5 ps at about 250 K, 24 lasted. ", "lab_check": "In crystals of this sort these thresholds haven't been checked against measurements. In oxides, the same method's least thresholds for O came out 60% and 72% under two measured ones.", "crystal_in_r²SCAN": {"name": "Sb2Te3 (tetradymite structure)", "axes_in_which_directions_are_indexed_Å": {"a": [4.286, 0.0, 0.0], "b": [-2.143, 3.712, 0.0], "c": [0.0, 0.0, 31.085]}, "volume_per_atom_Å³": 32.96, "masses_Da": {"Sb": 121.76, "Te": 127.6}, "shortest_distance_between_the_supercell's_images_Å": 17.2, "the_struck_atom's_bonds_Å": {"Sb": [2.99, 3.0, 3.01]}, "note": "The cell, and so its axes and volume, are r²SCAN+rVV10's.", "the_struck_atom's_Bader_charge": -0.34, "mean_Bader_charges": {"Sb": 0.59, "Te": -0.39}}, "direction": {"name": "random direction 6, along [0.68 −1 0.32 0.05], 28° from pointing at a bonded neighbour", "unit_vector": [0.648, -0.731, 0.216], "atoms_near_its_line": [{"element": "Sb", "ahead_Å": 2.67, "aside_Å": 1.4}, {"element": "Te", "ahead_Å": 4.1, "aside_Å": 1.25}]}, "threshold_displacement_energy_in_r²SCAN": {"for_any_lasting_damage": {"eV": 18.0, "between_eV": [17.2, 18.8]}, "for_a_vacancy_and_an_interstitial": {"eV": 18.0, "between_eV": [17.2, 18.8]}, "about": "Each is the middle of the two kicks that it lies between. The second needs an empty site: one that is left over when as many sites as possible are each given an atom of their own, within 0.8 of their shortest bond, or 0.65 for an atom of another element that has a nearer site. The second is usually sought up to three times the first, or 153 eV. The first also counts switched bonds and swapped atoms, if they cost over 0.5 eV. Either counts damage among any of the crystal's elements, and not only the struck one."}, "kicks_tried_in_r²SCAN": [{"kick_eV": 6.91, "outcome": "no damage: the crystal healed", "farthest_move_of_the_struck_atom_Å": 1.89, "most_kinetic_energy_of_another_atom_eV": 2.4, "fs": 316, "steps": 50, "drift_in_energy_as_percent_of_the_kick": -0.1}, {"kick_eV": 9.95, "outcome": "no damage: the crystal healed", "farthest_move_of_the_struck_atom_Å": 2.87, "most_kinetic_energy_of_another_atom_eV": 3.6, "fs": 986, "steps": 142, "drift_in_energy_as_percent_of_the_kick": -0.3}, {"kick_eV": 11.9, "outcome": "no damage: the crystal healed", "farthest_move_of_the_struck_atom_Å": 3.32, "most_kinetic_energy_of_another_atom_eV": 4.3, "fs": 964, "steps": 141, "drift_in_energy_as_percent_of_the_kick": -0.3}, {"kick_eV": 14.3, "outcome": "no damage: the crystal healed", "farthest_move_of_the_struck_atom_Å": 3.65, "most_kinetic_energy_of_another_atom_eV": 5.1, "fs": 982, "steps": 146, "drift_in_energy_as_percent_of_the_kick": -0.3}, {"kick_eV": 17.2, "outcome": "no damage: the crystal healed", "farthest_move_of_the_struck_atom_Å": 4.06, "most_kinetic_energy_of_another_atom_eV": 6.1, "fs": 1260, "steps": 187, "drift_in_energy_as_percent_of_the_kick": -0.2}, {"kick_eV": 18.8, "outcome": "damage (empty sites: 1 Te; atoms between sites or sharing one: 2 Te)", "farthest_move_of_the_struck_atom_Å": 4.57, "most_kinetic_energy_of_another_atom_eV": 6.7, "stored_energy_eV": 3.39, "fs": 945, "steps": 147, "drift_in_energy_as_percent_of_the_kick": -0.4}, {"kick_eV": 20.6, "outcome": "damage (empty sites: 1 Te; atoms between sites or sharing one: 2 Te)", "farthest_move_of_the_struck_atom_Å": 4.96, "most_kinetic_energy_of_another_atom_eV": 7.3, "stored_energy_eV": 3.32, "fs": 1384, "steps": 208, "drift_in_energy_as_percent_of_the_kick": -0.5}], "course_of_the_weakest_damaging_kick_in_r²SCAN": {"kick_eV": 18.8, "columns": ["fs", "the struck atom's distance from its site, Å", "its kinetic energy, eV", "the cell's potential energy, eV"], "rows": [[7.22, 0.38, 18.45, 0.34], [11.5, 0.61, 17.73, 1.05], [15.88, 0.83, 16.37, 2.36], [22.91, 1.16, 12.74, 5.43], [37.41, 1.68, 7.68, 5.57], [54.47, 2.13, 5.35, 6.44], [80.44, 2.48, 1.96, 7.37], [116.43, 2.73, 0.76, 9.98], [180.17, 3.07, 0.17, 10.77], [262.5, 3.55, 0.35, 11.48], [397.5, 4.37, 0.43, 10.06], [592.5, 3.81, 0.18, 8.6], [885.0, 3.62, 0.18, 7.21]], "highest_potential_energy": {"eV": 12.1, "as_percent_of_the_kick": 64, "fs": 225.0, "the_struck_atom's_distance_from_its_site_Å": 3.31}, "most_kinetic_energy_of_another_atom": {"element": "Sb", "eV": 6.67, "fs": 47.5}, "closest_approaches_Å": {"Sb–Sb": 2.92, "Sb–Te": 2.08, "Te–Te": 2.22}, "error_of_the_PAW_files_for_two_free_atoms_that_close_as_percent_of_the_kick": {"Sb–Te": 0.1, "Te–Te": -0.1}}, "what_it_leaves_in_r²SCAN": {"kick_eV": 18.8, "the_struck_atom_ends": "on another site of its own element, 4.0 Å from its start", "empty_sites": [{"element": "Te", "from_the_struck_atom's_site_Å": 0.0}], "atoms_out_of_place": 2, "those_atoms": [{"atom": "another Te (number 28)", "moved_Å": 3.58, "nearest_site": "Te", "from_that_site_Å": 1.73, "from_the_nearest_empty_site_or_its_periodic_image_Å": 7.71, "shares_that_site_with_number": 18, "neighbours_Å": [["Te", 2.73], ["Sb", 2.82], ["Te", 3.1], ["Te", 3.2]]}, {"atom": "another Te (number 18)", "moved_Å": 1.1, "nearest_site": "Te", "from_that_site_Å": 1.1, "from_the_nearest_empty_site_or_its_periodic_image_Å": 9.44, "shares_that_site_with_number": 28, "neighbours_Å": [["Te", 2.73], ["Sb", 2.94], ["Sb", 3.03], ["Te", 3.4], ["Te", 3.41]]}], "atoms_that_took_a_like_atom's_site": 1, "stored_energy_eV": 3.39, "stored_as_percent_of_the_kick": 18}, "energies_by_method": {"about": "Single points in VASP, without spin, on the r²SCAN structures from the kick of 18.8 eV, each less the perfect cell's energy in the same method. They show how far the methods agree on the energies behind the threshold, and aren't thresholds themselves.", "potential_energy_of_its_highest_frame": {"r²SCAN": {"eV": 12.1}, "PBEsol": {"eV": 10.59, "percent_over_r²SCAN": -12.5}, "RPBE": {"eV": 11.46, "percent_over_r²SCAN": -5.3}, "HSE06": {"eV": 11.46, "percent_over_r²SCAN": -5.4}, "with_other_settings": {"r²SCAN on four k-points": {"eV": 12.0, "percent_over_r²SCAN": -0.8}}, "the_methods_agree_on_its_sign": true}, "energy_stored_in_the_relaxed_damage": {"r²SCAN": {"eV": 3.39}, "PBEsol": {"eV": 2.89, "percent_over_r²SCAN": -14.8}, "RPBE": {"eV": 3.26, "percent_over_r²SCAN": -3.8}, "HSE06": {"eV": 3.02, "percent_over_r²SCAN": -10.9}, "with_other_settings": {"r²SCAN on four k-points": {"eV": 3.33, "percent_over_r²SCAN": -1.9}}, "the_methods_agree_on_its_sign": true}, "spin": "In r²SCAN, a start from parallel moments on the atoms around the damage finds no lower state with spin."}, "projectiles_from_r²SCAN's_threshold_for_any_damage": {"about": "The least energy with which each could hand a free atom of this element 18.0 eV, in one head-on collision. These aren't a real ion's thresholds: it loses energy on its way in and pushes on several atoms at once, but in a compound can hand on more by way of another element's atom.", "ions_eV": {"H": 579.0, "He": 153.0, "B": 62.5, "F": 39.9, "Ar": 24.8, "As": 19.3, "Xe": 18.0}, "electron_keV": 643.0}, "structures": {"about": "Lengths are in Å, positions are Cartesian, and atoms are counted from 0.", "primitive_cell": {"symbols": ["Sb", "Sb", "Te", "Te", "Te"], "cell": [[2.1429, 1.2372, 10.3616], [-2.1429, 1.2372, 10.3616], [0.0, -2.4744, 10.3616]], "positions": [[0.0, 0.0, 12.3389], [0.0, 0.0, 18.7458], [0.0, 0.0, 0.0], [0.0, 0.0, 6.6796], [0.0, 0.0, 24.4051]]}, "struck_atom_of_the_primitive_cell": 3, "supercell_in_primitive_vectors": [[-4, 1, 2], [0, 3, -4], [0, -4, 3]], "struck_atom_of_the_supercell": {"number": 3, "starts_at": [-2.148, -13.604, -14.039]}, "supercell_after_the_kick_of_18.8_eV": {"symbols": ["Sb", "Sb", "Te", "Te", "Te", "Sb", "Sb", "Te", "Te", "Te", "Sb", "Sb", "Te", "Te", "Te", "Sb", "Sb", "Te", "Te", "Te", "Sb", "Sb", "Te", "Te", "Te", "Sb", "Sb", "Te", "Te", "Te", "Sb", "Sb", "Te", "Te", "Te", "Sb", "Sb", "Te", "Te", "Te", "Sb", "Sb", "Te", "Te", "Te", "Sb", "Sb", "Te", "Te", "Te", "Sb", "Sb", "Te", "Te", "Te", "Sb", "Sb", "Te", "Te", "Te", "Sb", "Sb", "Te", "Te", "Te", "Sb", "Sb", "Te", "Te", "Te", "Sb", "Sb", "Te", "Te", "Te", "Sb", "Sb", "Te", "Te", "Te", "Sb", "Sb", "Te", "Te", "Te", "Sb", "Sb", "Te", "Te", "Te", "Sb", "Sb", "Te", "Te", "Te", "Sb", "Sb", "Te", "Te", "Te", "Sb", "Sb", "Te", "Te", "Te", "Sb", "Sb", "Te", "Te", "Te", "Sb", "Sb", "Te", "Te", "Te", "Sb", "Sb", "Te", "Te", "Te", "Sb", "Sb", "Te", "Te", "Te", "Sb", "Sb", "Te", "Te", "Te", "Sb", "Sb", "Te", "Te", "Te", "Sb", "Sb", "Te", "Te", "Te"], "cell": [[-10.7144, -8.6604, -10.3616], [-6.4286, 13.6091, -10.3616], [8.5715, -12.3719, -10.3616]], "positions": [[-2.14, -13.6, -8.36], [-2.09, -13.67, -1.93], [-2.12, -13.62, -20.68], [-0.13, -17.01, -13.96], [-2.13, -13.62, 3.7], [-4.25, -9.99, -8.6], [-4.27, -10.09, -1.96], [-4.32, -9.92, -20.66], [-4.2, -9.98, -14.05], [-4.27, -9.86, 3.67], [-6.42, -6.24, -8.49], [-6.53, -5.76, -1.89], [-6.43, -6.15, -20.74], [-6.43, -6.2, -14.07], [-6.44, -6.16, 3.67], [-6.46, -8.63, 1.98], [-6.38, -8.74, 8.31], [-6.42, -8.69, -10.45], [-6.6, -9.73, -3.87], [-6.32, -8.77, 13.76], [-8.55, -2.49, -8.34], [-8.84, -2.04, -2.09], [-8.57, -2.45, -20.71], [-8.58, -2.49, -14.03], [-8.58, -2.45, 3.73], [-8.59, -4.9, 1.99], [-8.56, -4.99, 8.35], [-8.58, -4.95, -10.37], [-5.81, -7.15, -4.24], [-8.55, -5.05, 14.04], [-10.72, 1.25, -8.36], [-10.5, 0.97, -2.02], [-10.67, 1.16, -20.83], [-10.63, 1.11, -13.98], [-10.74, 1.25, 3.66], [-2.11, -6.24, -8.6], [-2.18, -6.14, -1.92], [-2.22, -6.14, -20.75], [-2.1, -6.19, -14.08], [-2.13, -6.16, 3.63], [-2.22, -8.57, 1.93], [-2.12, -8.65, 8.36], [-2.09, -8.7, -10.45], [-2.2, -8.66, -3.64], [-2.19, -8.61, 14.03], [-4.29, -2.52, -8.35], [-4.3, -2.22, -1.82], [-4.33, -2.24, -20.56], [-4.28, -2.49, -14.05], [-4.27, -2.46, 3.72], [-4.37, -4.9, 1.89], [-4.27, -4.97, 8.36], [-4.28, -4.96, -10.4], [-4.24, -4.58, -3.52], [-4.31, -5.01, 14.03], [-6.42, 1.21, -8.38], [-6.39, 1.34, -1.95], [-6.37, 1.33, -20.66], [-6.43, 1.21, -14.04], [-6.42, 1.36, 3.8], [-6.4, -1.18, 2.12], [-6.43, -1.28, 8.41], [-6.39, -1.27, -10.33], [-6.49, -1.12, -3.62], [-6.43, -1.25, 14.04], [-8.54, 2.52, 2.05], [-8.61, 2.46, 8.33], [-8.56, 2.46, -10.37], [-8.53, 2.47, -3.67], [-8.59, 2.5, 14.01], [2.09, -8.69, 2.03], [2.17, -8.63, 8.41], [2.16, -8.6, -10.31], [2.1, -8.68, -3.73], [2.15, -8.58, 14.11], [-0.07, -2.49, -8.3], [0.0, -2.46, -2.01], [-0.01, -2.41, -20.71], [0.02, -2.5, -14.05], [0.03, -2.47, 3.66], [-0.02, -4.93, 1.94], [-0.02, -5.01, 8.4], [0.02, -4.93, -10.37], [-0.07, -4.92, -3.69], [-0.04, -4.94, 14.11], [-2.16, 1.24, -8.4], [-2.13, 1.31, -1.96], [-2.14, 1.39, -20.6], [-2.15, 1.15, -14.07], [-2.12, 1.28, 3.72], [-2.14, -1.19, 2.03], [-2.15, -1.26, 8.38], [-2.14, -1.27, -10.36], [-2.2, -1.16, -3.64], [-2.17, -1.21, 14.06], [-4.3, 2.56, 2.06], [-4.33, 2.38, 8.31], [-4.3, 2.47, -10.38], [-4.27, 2.53, -3.68], [-4.3, 2.48, 14.02], [-6.43, 6.22, 2.03], [-6.51, 6.17, 8.31], [-6.43, 6.2, -10.4], [-6.39, 6.2, -3.69], [-6.38, 6.21, 13.97], [6.49, -8.66, 1.94], [6.44, -8.67, 8.41], [6.43, -8.61, -10.33], [6.38, -8.72, -3.72], [6.45, -8.63, 14.07], [4.29, -4.98, 1.81], [4.28, -5.02, 8.47], [4.28, -4.93, -10.33], [4.26, -4.99, -3.73], [4.33, -4.94, 14.09], [2.11, -1.25, 1.9], [1.99, -1.33, 8.51], [2.09, -1.28, -10.28], [2.14, -1.22, -3.72], [2.13, -1.21, 14.07], [0.0, 2.47, 1.99], [-0.02, 2.54, 8.38], [-0.02, 2.46, -10.39], [-0.02, 2.49, -3.69], [-0.02, 2.5, 14.04], [-0.02, 0.0, 12.33], [0.0, 0.0, 18.71], [-0.02, 0.03, 0.0], [0.0, 0.0, 6.72], [0.01, -0.04, 24.33], [-2.13, 6.21, 2.02], [-2.3, 6.06, 8.39], [-2.12, 6.13, -10.55], [-2.13, 6.2, -3.66], [-2.16, 6.2, 13.99], [-4.3, 9.91, 2.05], [-4.24, 9.86, 8.3], [-4.3, 9.89, -10.44], [-4.34, 9.82, -3.61], [-4.25, 9.78, 13.81]]}}, "run_times": ["r²SCAN+rVV10 relaxation of the crystal's own cell in VASP (5 atoms): 5,179 s on 16 vCPUs (AMD EPYC).", "r²SCAN relaxation in VASP (140 atoms): 598 s on 32 vCPUs (AMD EPYC).", "a leg of a r²SCAN trajectory in VASP, 17 runs (140 atoms): 667 to 3,687 s each on 32 vCPUs (AMD EPYC, Intel Xeon).", "r²SCAN relaxation after a trajectory, in VASP, 2 runs (140 atoms): 813 to 1,146 s each on 32 vCPUs (AMD EPYC).", "single points in VASP (r²SCAN, PBEsol, RPBE), 3 runs (140 atoms): 188 to 393 s each on 32 vCPUs (AMD EPYC, Intel Xeon).", "single point in VASP (r²SCAN), 4 runs (140 atoms): 323 to 922 s each on 32 vCPUs (AMD EPYC, Intel Xeon).", "single points in VASP (r²SCAN, HSE06), 3 runs (140 atoms): 4,439 to 4,995 s each on 32 vCPUs (AMD EPYC).", "r²SCAN single point in VASP, with Bader's charges by critic2 (140 atoms): 302 s on 32 vCPUs (Intel Xeon)."]}